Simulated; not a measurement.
{"formula": "Ag10Si4O13", "space_group": "P-1", "property": "self-trapping of a carrier as a small polaron", "of": {"carrier": "electron"}, "method": {"name": "r²SCAN supercell at one k-point, searched from several distortions in PBEsol, with the carrier's self-interaction avoided by taking its energy from an orbital of the distorted, neutral cell and its forces from a run with a twentieth of it", "program": "VASP 6.6.1, with our DFT code for the permittivities", "known_error": "In 34 cases in oxides and halides, of which only three were free holes, it agreed with measurement on whether a carrier traps itself."}, "notes": ["Only a few of the crystal's bonds and sites were distorted, so a trap elsewhere isn't ruled out.", "The remaining notes are on the crystal's structure and ground state.", "r²SCAN puts Cu's and Ag's filled d levels too high, so such a compound's gap is typically 0.8 to 1.5 eV too narrow, and can close."], "caution": "The crystal's structure or ground state is in some doubt; see the notes after the results.", "values": {"trapping_energy_eV": 0.0}, "structure": {"cell": {"a": 7.996, "b": 9.211, "c": 11.367, "alpha": 112.49, "beta": 98.25, "gamma": 101.56}, "sites": [["Ag", "2i", 0.0114, 0.1968, 0.076], ["Ag", "2i", 0.1231, 0.5983, 0.1341], ["Ag", "2i", 0.1678, 0.7192, 0.4202], ["Ag", "2i", 0.1539, 0.4058, 0.4205], ["Ag", "2i", 0.2131, 0.1654, 0.5626], ["Ag", "2i", 0.3208, 0.3695, 0.9295], ["Ag", "2i", 0.3049, 0.0693, 0.0606], ["Ag", "2i", 0.3836, 0.7673, 0.0431], ["Ag", "2i", 0.4269, 0.8691, 0.3282], ["Ag", "2i", 0.4297, 0.267, 0.4076], ["Si", "2i", 0.0716, 0.966, 0.2499], ["Si", "2i", 0.2159, 0.577, 0.7451], ["Si", "2i", 0.2637, 0.9106, 0.7344], ["Si", "2i", 0.4464, 0.5118, 0.2511], ["O", "2i", 0.0158, 0.791, 0.1226], ["O", "2i", 0.1093, -0.005, 0.7082], ["O", "2i", 0.1154, 0.4093, 0.6166], ["O", "2i", 0.1572, 0.7287, 0.7216], ["O", "2i", 0.1691, 0.5797, 0.8793], ["O", "2i", 0.1768, 0.1185, 0.2231], ["O", "2i", 0.1893, 0.9588, 0.376], ["O", "2i", 0.2745, 0.4215, 0.1271], ["O", "2i", 0.3675, 0.8872, 0.6208], ["O", "2i", 0.3894, 0.5578, 0.3892], ["O", "2i", 0.3914, 0.0143, 0.8809], ["O", "2i", 0.4311, 0.6176, 0.7606], ["O", "2i", 0.4318, 0.3268, 0.7556]], "relaxed_in": "r²SCAN", "starting_structure": "a measured one from the Crystallography Open Database"}, "ground_state": {"method": "r²SCAN", "program": "our DFT code", "energy_above_hull_meV_per_atom": 23, "magnetic_order": "none"}, "notes_on_the_results": {"notes": ["The supercell has 108 atoms, and its images lie 10.9 Å apart. In that cell, at one mean-value k-point, away from Γ, VASP relaxed four starting distortions with PBEsol, in which none bound the electron, and then the likeliest of them with r²SCAN. In r²SCAN, at that k-point, the undistorted cell's lowest empty orbital is 65% on Ag and 33% on O, counting only what lies within spheres about the atoms, which would miss much of it if it is s-like.", "No self-trapped electron was found. From the likeliest starting structure it spread too far to count as localised in both functionals, even when the forces that it exerts on the atoms were artificially increased. So the trapping energy is given as 0. A large polaron, wider than the cell, isn't ruled out.", "A starting distortion around a single atom was calculated for Ag, and for no other element. A lower state may have been missed, since the starting structures covered three of the ten sites of Ag.", "The remaining notes are on the crystal's structure and ground state.", "The crystal's relaxation moved far from the starting structure."]}, "run_times": {"this_property": ["Our DFT code, r²SCAN single point (54 atoms, 18 k-points): 15 s on 16 vCPUs (AMD EPYC).", "Our DFT code, r²SCAN DFPT Γ-point phonons, permittivity and Born charges with their ground state (54 atoms, 60 k-points, further k-points of its own for the field's response): 61 min on 16 vCPUs (AMD EPYC)."]}}